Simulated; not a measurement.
{"series": "Al0.75Sc0.25N with 4 X on cation sites, in a cell of 48 formula units, as a film at -2% strain", "what_changes": "the element X", "about": "These values are gathered from the members' own records, and the series may have further members that aren't given here. A pair of members is compared in the methods that have both. The methods disagree on it if two put it in opposite orders, each by more than any stated margin, and it's otherwise too close to tell if one is within that margin. Signs are counted likewise. A percentage is null where the mean size is within the margin. Agreement between methods doesn't show that they're right.", "quantities": [{"quantity": "the wurtzite phase's gap, in eV", "methods_and_checks": ["DFT, from structures that the learned potential PET-MAD proposed. Each semilocal functional has its own relaxations, and any other method is a single point on those of r²SCAN+rVV10. A film is a bulk cell, strained from its own composition's stress-free wurtzite phase. The gap counts a defect's level. The nearest checks against measurements follow. The HSE06 gap, against AlScN, AlBN, AlYN and ZnMgO films: 12% off on 13 values (mark 10%); the changes are 39% off; 7 of 8 go the right way. This missed our marks."], "members": [{"member": "B", "r²SCAN+rVV10": 2.75, "r²SCAN": 2.76, "PBEsol": 2.38, "LDA": 2.36, "HSE06": 3.56}, {"member": "Y", "r²SCAN+rVV10": 3.72, "r²SCAN": 3.75, "PBEsol": 3.29, "LDA": 3.25, "HSE06": 4.63}, {"member": "La", "r²SCAN+rVV10": 3.0, "r²SCAN": 3.04, "PBEsol": 2.63, "LDA": 2.56, "HSE06": 3.85}, {"member": "Ga", "r²SCAN+rVV10": 4.07, "r²SCAN": 4.09, "PBEsol": 3.63, "LDA": 3.62, "HSE06": 4.97}], "agreement": {"margin": 0.03, "all methods": {"on_each_member's_sign": {"agree": 4, "disagree": 0}, "on_each_pair's_order": {"agree": 6, "disagree": 0}}, "r²SCAN against r²SCAN+rVV10": {"on_each_member's_sign": {"agree": 4, "disagree": 0}, "on_each_pair's_order": {"agree": 6, "disagree": 0}, "mean_difference": 0.025, "mean_absolute_difference_as_percent_of_the_mean_size": 0.7, "mean_absolute_difference_in_changes_between_members_as_percent_of_their_mean_size": 2.1}, "PBEsol against r²SCAN+rVV10": {"on_each_member's_sign": {"agree": 4, "disagree": 0}, "on_each_pair's_order": {"agree": 6, "disagree": 0}, "mean_difference": -0.403, "mean_absolute_difference_as_percent_of_the_mean_size": 11.9, "mean_absolute_difference_in_changes_between_members_as_percent_of_their_mean_size": 5.8}, "LDA against r²SCAN+rVV10": {"on_each_member's_sign": {"agree": 4, "disagree": 0}, "on_each_pair's_order": {"agree": 6, "disagree": 0}, "mean_difference": -0.438, "mean_absolute_difference_as_percent_of_the_mean_size": 12.9, "mean_absolute_difference_in_changes_between_members_as_percent_of_their_mean_size": 5.3}, "HSE06 against r²SCAN+rVV10": {"on_each_member's_sign": {"agree": 4, "disagree": 0}, "on_each_pair's_order": {"agree": 6, "disagree": 0}, "mean_difference": 0.867, "mean_absolute_difference_as_percent_of_the_mean_size": 25.6, "mean_absolute_difference_in_changes_between_members_as_percent_of_their_mean_size": 7.5}}}, {"quantity": "the barrier to uniform reversal by the layered hexagonal structure, in meV per formula unit", "methods_and_checks": ["DFT, from structures that the learned potential PET-MAD proposed. Each semilocal functional has its own relaxations, and any other method is a single point on those of r²SCAN+rVV10. A film is a bulk cell, strained from its own composition's stress-free wurtzite phase. A barrier is its top over the starting state, so it leaves out the larger climb from any lower structure on the way. Barriers have no measured values. The nearest checks against measurements follow, for r²SCAN+rVV10. The steepest slope of a uniform reversal's energy against its polarisation, in stress-free cells, against alloy films' coercive fields: 4.0 times as large on 9 values (mark 50%). This missed our marks. In clamped AlScN it's 6 times. Films switch by nuclei and moving walls. That slope's relative changes, against those of coercive fields: the changes are 39% off; 12 of 14 go the right way. This met our marks."], "members": [{"member": "B", "r²SCAN+rVV10": 298.5, "r²SCAN": 304.6, "PBEsol": 260.5, "LDA": 261.7, "HSE06": 296.2}, {"member": "Y", "r²SCAN+rVV10": 419.7, "r²SCAN": 425.6, "PBEsol": 371.2, "LDA": 374.8, "HSE06": 412.7}, {"member": "La", "note": "Its own record lists a doubt. In PBEsol the band by the layered hexagonal structure settled on another way than in r²SCAN+rVV10, so its top (420.0 meV per formula unit) isn't counted as this route's barrier. In LDA the band by the layered hexagonal structure settled on another way than in r²SCAN+rVV10, so its top (426.4 meV per formula unit) isn't counted as this route's barrier.", "r²SCAN+rVV10": 475.7, "r²SCAN": 471.1, "HSE06": 468.1}, {"member": "Ga", "r²SCAN+rVV10": 463.5, "r²SCAN": 468.7, "PBEsol": 420.0, "LDA": 426.2, "HSE06": 460.2}], "agreement": {"margin": 2.0, "all methods": {"on_each_member's_sign": {"agree": 4, "disagree": 0}, "on_each_pair's_order": {"agree": 6, "disagree": 0}}, "r²SCAN against r²SCAN+rVV10": {"on_each_member's_sign": {"agree": 4, "disagree": 0}, "on_each_pair's_order": {"agree": 6, "disagree": 0}, "mean_difference": 3.15, "mean_absolute_difference_as_percent_of_the_mean_size": 1.3, "mean_absolute_difference_in_changes_between_members_as_percent_of_their_mean_size": 5.7}, "HSE06 against r²SCAN+rVV10": {"on_each_member's_sign": {"agree": 4, "disagree": 0}, "on_each_pair's_order": {"agree": 6, "disagree": 0}, "mean_difference": -5.05, "mean_absolute_difference_as_percent_of_the_mean_size": 1.2, "mean_absolute_difference_in_changes_between_members_as_percent_of_their_mean_size": 3.4}, "PBEsol against r²SCAN+rVV10": {"on_each_member's_sign": {"agree": 3, "disagree": 0}, "on_each_pair's_order": {"agree": 3, "disagree": 0}, "mean_difference": -43.3, "mean_absolute_difference_as_percent_of_the_mean_size": 11.0, "mean_absolute_difference_in_changes_between_members_as_percent_of_their_mean_size": 6.4}, "LDA against r²SCAN+rVV10": {"on_each_member's_sign": {"agree": 3, "disagree": 0}, "on_each_pair's_order": {"agree": 3, "disagree": 0}, "mean_difference": -39.7, "mean_absolute_difference_as_percent_of_the_mean_size": 10.1, "mean_absolute_difference_in_changes_between_members_as_percent_of_their_mean_size": 4.9}}}, {"quantity": "the barrier on the lowest free path found, in meV per formula unit", "methods_and_checks": ["DFT, from structures that the learned potential PET-MAD proposed. Each semilocal functional has its own relaxations, and any other method is a single point on those of r²SCAN+rVV10. A film is a bulk cell, strained from its own composition's stress-free wurtzite phase. A barrier is its top over the starting state, so it leaves out the larger climb from any lower structure on the way. On a free path the rows of atoms needn't reverse in step, so its barrier depends on the cell's size. The main method is r²SCAN+rVV10. The other methods have only the saddle that is highest in the main one. Barriers have no measured values. The nearest checks against measurements follow, for r²SCAN+rVV10. The steepest slope of a uniform reversal's energy against its polarisation, in stress-free cells, against alloy films' coercive fields: 4.0 times as large on 9 values (mark 50%). This missed our marks. In clamped AlScN it's 6 times. Films switch by nuclei and moving walls. That slope's relative changes, against those of coercive fields: the changes are 39% off; 12 of 14 go the right way. This met our marks."], "members": [{"member": "B", "r²SCAN+rVV10": 57.0, "r²SCAN": 56.3, "PBEsol": 48.8, "LDA": 48.4, "HSE06": 51.4}, {"member": "Y", "r²SCAN+rVV10": 69.0, "r²SCAN": 65.1, "PBEsol": 67.9, "LDA": 71.3, "HSE06": 64.9}, {"member": "La", "r²SCAN+rVV10": 62.7, "r²SCAN": 59.8, "PBEsol": 57.1, "LDA": 60.7, "HSE06": 58.6}, {"member": "Ga", "r²SCAN+rVV10": 87.0, "r²SCAN": 81.4, "PBEsol": 84.3, "LDA": 89.6, "HSE06": 79.8}], "agreement": {"margin": 2.0, "all methods": {"on_each_member's_sign": {"agree": 4, "disagree": 0}, "on_each_pair's_order": {"agree": 6, "disagree": 0}}, "r²SCAN against r²SCAN+rVV10": {"on_each_member's_sign": {"agree": 4, "disagree": 0}, "on_each_pair's_order": {"agree": 6, "disagree": 0}, "mean_difference": -3.28, "mean_absolute_difference_as_percent_of_the_mean_size": 4.8, "mean_absolute_difference_in_changes_between_members_as_percent_of_their_mean_size": 16.3}, "PBEsol against r²SCAN+rVV10": {"on_each_member's_sign": {"agree": 4, "disagree": 0}, "on_each_pair's_order": {"agree": 6, "disagree": 0}, "mean_difference": -4.4, "mean_absolute_difference_as_percent_of_the_mean_size": 6.4, "mean_absolute_difference_in_changes_between_members_as_percent_of_their_mean_size": 25.1}, "LDA against r²SCAN+rVV10": {"on_each_member's_sign": {"agree": 4, "disagree": 0}, "on_each_pair's_order": {"agree": 6, "disagree": 0}, "mean_difference": -1.43, "mean_absolute_difference_as_percent_of_the_mean_size": 5.6, "mean_absolute_difference_in_changes_between_members_as_percent_of_their_mean_size": 39.4}, "HSE06 against r²SCAN+rVV10": {"on_each_member's_sign": {"agree": 4, "disagree": 0}, "on_each_pair's_order": {"agree": 6, "disagree": 0}, "mean_difference": -5.25, "mean_absolute_difference_as_percent_of_the_mean_size": 7.6, "mean_absolute_difference_in_changes_between_members_as_percent_of_their_mean_size": 11.2}}}, {"quantity": "the polarisation that reverses by the layered hexagonal structure, in μC/cm²", "methods_and_checks": ["DFT, from structures that the learned potential PET-MAD proposed. Each semilocal functional has its own relaxations, and any other method is a single point on those of r²SCAN+rVV10. A film is a bulk cell, strained from its own composition's stress-free wurtzite phase. The nearest checks against measurements follow, for r²SCAN+rVV10. The polarisation, against the remanent one of AlScN, AlBN, AlYN, AlGdN, GaScN and ZnMgO films: 7% off on 15 values (mark 10%); the changes are 37% off; 6 of 6 go the right way. This met our marks."], "members": [{"member": "B", "r²SCAN+rVV10": 129.8, "r²SCAN": 129.7, "PBEsol": 130.2, "LDA": 131.8}, {"member": "Y", "r²SCAN+rVV10": 121.1, "r²SCAN": 121.2, "PBEsol": 120.0, "LDA": 121.3}, {"member": "La", "r²SCAN+rVV10": 121.7, "r²SCAN": 121.5, "PBEsol": 120.6, "LDA": 122.2}, {"member": "Ga", "r²SCAN+rVV10": 129.6, "r²SCAN": 129.4, "PBEsol": 128.9, "LDA": 130.8}], "agreement": {"margin": 0.3, "all methods": {"on_each_member's_sign": {"agree": 4, "disagree": 0}, "on_each_pair's_order": {"agree": 4, "disagree": 0, "too_close_to_tell": 2}}, "r²SCAN against r²SCAN+rVV10": {"on_each_member's_sign": {"agree": 4, "disagree": 0}, "on_each_pair's_order": {"agree": 4, "disagree": 0, "too_close_to_tell": 2}, "mean_difference": -0.1, "mean_absolute_difference_as_percent_of_the_mean_size": 0.1, "mean_absolute_difference_in_changes_between_members_as_percent_of_their_mean_size": 2.9}, "PBEsol against r²SCAN+rVV10": {"on_each_member's_sign": {"agree": 4, "disagree": 0}, "on_each_pair's_order": {"agree": 5, "disagree": 0, "too_close_to_tell": 1}, "mean_difference": -0.625, "mean_absolute_difference_as_percent_of_the_mean_size": 0.7, "mean_absolute_difference_in_changes_between_members_as_percent_of_their_mean_size": 14.4}, "LDA against r²SCAN+rVV10": {"on_each_member's_sign": {"agree": 4, "disagree": 0}, "on_each_pair's_order": {"agree": 5, "disagree": 0, "too_close_to_tell": 1}, "mean_difference": 0.975, "mean_absolute_difference_as_percent_of_the_mean_size": 0.8, "mean_absolute_difference_in_changes_between_members_as_percent_of_their_mean_size": 17.9}}}]}